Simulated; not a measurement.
{"formula": "LaMnNiC2", "space_group": "I-4m2", "property": "relaxed structure and formation energy", "method": {"name": "r²SCAN", "program": "dft", "known_error": "On alloys and other crystals with few anions or none in our tests, it missed measured formation enthalpies by 0.05 eV per atom and volumes by 1.5% on average. Its competing phases and elements may have used any of our builds. Put on one zero, their energies agreed within 0.13 meV per atom in nine of ten, but about one magnetic run in fifty ended in another state."}, "notes": ["The hull is built from a list of measured and predicted phases of these elements, in the same method. Most of those were relaxed by a learned potential and then loosely by DFT, which in a few left the potential's cell as it was.", "In our tests the cohesive energies of 22 transition metals missed by 0.4 eV per atom on average, and a compound carries its elements' errors in proportion.", "The states at the Fermi level are averaged over about 0.1 eV.", "Our list of phases has no other structure of this formula, so none was compared."], "caution": "Some of these results are doubtful; see the notes after them.", "structure": {"cell": {"a": 3.407, "c": 10.69}, "sites": [["La", "2a", 0, 0, 0], ["Mn", "2c", 0, 0.5, 0.25], ["Ni", "2d", 0, 0.5, 0.75], ["C", "4e", 0, 0, 0.3392]], "relaxed_in": "r²SCAN", "before_relaxation": {"source": "a guess, made by putting other elements into a known structure and scaling its cell", "space_group": "I-4m2", "cell": {"a": 3.651, "c": 9.417}, "sites": [["La", "2a", 0, 0, 0], ["Mn", "2c", 0, 0.5, 0.25], ["Ni", "2d", 0, 0.5, 0.75], ["C", "4e", 0, 0, 0.3687]]}}, "values": {"formation_energy_eV_per_atom": -0.147, "energy_above_hull_meV_per_atom": 178, "cohesive_energy_eV_per_atom": 5.56, "band_gap_eV": 0.0, "states_at_fermi_level_per_eV_per_atom": 0.41, "unenhanced_sommerfeld_coefficient_mJ_per_K2_per_mol_of_atoms": 0.96, "density_g_per_cm3": 7.4, "volume_Å3_per_atom": 12.41, "magnetic_order": "none", "list_of_orders": [{"order": "spins opposed in half of the Mn–Mn pairs at 3.41 Å and half at 5.86 Å (0.4 μB on Mn)", "energy_meV_per_magnetic_atom": -0.3}, {"order": "no moments", "energy_meV_per_magnetic_atom": 0}, {"order": "spins opposed in none of the Mn–Mn pairs at 3.41 Å and all at 5.86 Å (0.4 μB on Mn)", "energy_meV_per_magnetic_atom": 0.8}], "dimensions_of_bonding": 3, "is_polar": false, "nearest_neighbours_Å": {"Mn–C": 1.95, "Ni–C": 1.95, "La–C": 2.96}, "neighbours": {"La": "8 C at 2.96 Å, 4 Mn at 3.17 Å, 4 Ni at 3.17 Å and 4 La at 3.41 Å [LaC₈ cube; 2 more C at 3.63 Å]", "Mn": "4 C at 1.95 Å, 4 Ni at 2.41 Å and 4 La at 3.17 Å [MnC₄ tetrahedron, angles 104 to 122°]", "Ni": "4 C at 1.95 Å, 4 Mn at 2.41 Å and 4 La at 3.17 Å [NiC₄ tetrahedron, angles 104 to 122°]", "C": "2 Mn at 1.95 Å, 2 Ni at 1.95 Å and 4 La at 2.96 Å"}, "shortest_distances_of_other_pairs_Å": {"Mn–Mn": 3.41, "Ni–Ni": 3.41}, "lowest_mixture_of_other_formulas": [{"formula": "La11Mn3C18", "space_group": "R-3", "share_of_atoms": 0.4, "formation_energy_eV_per_atom": -0.378, "structure_is_from": "the Materials Project"}, {"formula": "MnNi", "space_group": "Pm-3m", "share_of_atoms": 0.325, "formation_energy_eV_per_atom": -0.292, "structure_is_from": "the Materials Project"}, {"formula": "LaNiC2", "space_group": "Amm2", "share_of_atoms": 0.15, "formation_energy_eV_per_atom": -0.342, "structure_is_from": "the Materials Project"}, {"formula": "LaC4", "space_group": "C2/m", "share_of_atoms": 0.125, "formation_energy_eV_per_atom": -0.221, "structure_is_from": "our own calculations"}], "energy_above_that_mixture_meV_per_atom": 178}, "notes_on_the_results": {"notes": ["DFT reaches this structure both by itself and after a learned potential has taken the relaxation's first steps. No distortion of lower symmetry was looked for, except any that an order of spins or orbitals brings, so the crystal may be unstable against one.", "The crystal's relaxation moved far from the starting structure.", "Through its 8 C, La shares faces with 4 La, edges with 4 La, 4 Mn and 4 Ni, and corners with 8 Mn and 8 Ni. Through its 4 C, Mn shares edges with 4 La and 4 Ni, and corners with 8 La and 4 Mn (Mn–C–Mn 122°). Through its 4 C, Ni shares edges with 4 La and 4 Mn, and corners with 8 La and 4 Ni (Ni–C–Ni 122°).", "The formation energy is relative to double hcp La, antiferromagnetic δ-Mn (lower in r²SCAN than its usual form), ferromagnetic fcc Ni and graphite.", "This is the lowest state found from 14 collinear starts. The list's distances and energies, per Mn, are from rougher runs with fewer k-points, on the structure relaxed from parallel spins. With the two compared states relaxed and with the full k-points, this state lies 31 meV per Mn below the state whose large Mn spins are parallel."]}, "run_times": {"relaxation_and_ground_state": ["The learned potential PET-OMat, first guess at the structure, which DFT may not use (5 atoms): 14 s on 4 vCPUs (AMD EPYC).", "r²SCAN single point, 16 runs: from 6 s (5 atoms, 147 k-points, spin-polarised) to 34 s (10 atoms, 400 k-points, spin-polarised, light settings) on 4 vCPUs (AMD EPYC), summing to 4.3 min.", "r²SCAN single point, 9 runs (spin-polarised): from 10 s (10 atoms, 432 k-points, light settings) to 74 s (10 atoms, 800 k-points) on 16 vCPUs (AMD EPYC), summing to 4.8 min.", "r²SCAN relaxation, 7 runs (spin-polarised): from 13 s (5 atoms, 800 k-points, 4 steps) to 42 s (10 atoms, 288 k-points, 11 steps) on 16 vCPUs (AMD EPYC), summing to 2.2 min.", "r²SCAN relaxation, 4 runs: from 10 s (5 atoms, 243 k-points, spin-polarised, 2 steps) to 30 s (5 atoms, 512 k-points, spin-polarised, 8 steps) on 4 vCPUs (AMD EPYC), summing to 84 s.", "r²SCAN single point, 2 runs (5 atoms, spin-polarised, light settings): 30 s (784 k-points) and 36 s (800 k-points) on 4 vCPUs (AMD EPYC).", "r²SCAN single point with band energies (5 atoms, 800 k-points, bands at 278 k-points): 16 s on 4 vCPUs (AMD EPYC).", "Together these used 2.4 vCPU-hours."]}}